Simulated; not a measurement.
{"formula": "SmCrB4", "space_group": "Pbam", "property": "magnetic ground state among collinear orders", "method": {"name": "r²SCAN", "program": "our DFT code", "known_error": "On metals of V to Ni other than oxides and halides in our tests, it told rightly whether a magnet has a net moment or is an antiferromagnet in 82 of 96, made strong magnets' net moments 14% too large on average, and gave moments to 13 of 22 that have no magnetic order. Its competing phases and elements may have used one too. Put on one zero, their energies agreed within 0.13 meV per atom in nine of ten, but about one magnetic run in fifty ended in another state."}, "notes": ["The moments are spins alone, and a site's is that within a sphere whose radius is about 0.4 of its atom's shortest bond.", "A label such as B1 counts that element's sites, in the structure's order.", "Sm is calculated as trivalent, with its 4f electrons held in the core, so their moment and levels are left out. Its PAW file is pslibrary's, regenerated with an added f projector that was set by agreement with VASP.", "r²SCAN can give a metal moments that are too large, or that the real one lacks, and can choose the wrong order."], "caution": "Some of these results are doubtful; see the notes after them.", "structure": {"cell": {"a": 6.007, "b": 11.62, "c": 3.521}, "sites": [["Sm", "4g", 0.1228, 0.1515, 0], ["Cr", "4g", 0.1252, 0.4176, 0], ["B", "4h", 0.0254, 0.6894, 0.5], ["B", "4h", 0.112, 0.5457, 0.5], ["B", "4h", 0.14, 0.9675, 0.5], ["B", "4h", 0.2206, 0.8163, 0.5]], "relaxed_in": "r²SCAN", "starting_structure": "a calculated one from the Materials Project"}, "values": {"magnetic_order_without_4f_moments": "antiferromagnetic", "kind_of_order_is_decided_in_this_method": true, "net_moment_without_4f_moments_μB_per_formula_unit": 0.0, "site_moments_without_4f_moments_μB": {"Cr": [1.77, -1.77], "B1": [0.03, -0.03], "B3": [0.03, -0.03], "B4": [0.03, -0.03]}, "list_of_orders": [{"order": "the ground state's order (spins opposed in all of the Cr–Cr pairs at 2.38 Å, none at 3.50 Å, all at 4.90 Å and all at 4.94 Å)", "energy_meV_per_magnetic_atom": -234}, {"order": "spins opposed in all of the Cr–Cr pairs at 2.38 Å, none at 3.50 Å, all at 4.90 Å and none at 4.94 Å", "energy_meV_per_magnetic_atom": -175}, {"order": "spins opposed in all of the Cr–Cr pairs at 2.38 Å, none at 3.50 Å, none at 4.90 Å and half at 4.94 Å", "energy_meV_per_magnetic_atom": -172}, {"order": "spins opposed in half of the Cr–Cr pairs at 2.38 Å, none at 3.50 Å, half at 4.90 Å and half at 4.94 Å (0.3 to 1.6 μB on Cr)", "energy_meV_per_magnetic_atom": -109}, {"order": "parallel spins (0.8 μB on Cr)", "energy_meV_per_magnetic_atom": 0}]}, "ground_state": {"method": "r²SCAN", "program": "our DFT code", "energy_above_hull_meV_per_atom": 0}, "notes_on_the_results": {"notes": ["By their coarse meshes of k-points, the list's energies can be several meV off.", "Spins are opposed in all of the Cr–Cr pairs at 2.44 Å and in none at 3.52 Å. The spins form alternating (010) layers, 1.9 to 3.9 Å apart.", "This is the lowest state found from 20 collinear starts. The list's distances and energies, per Cr, are from rougher runs with fewer k-points, on the structure relaxed from parallel spins. With the two compared states relaxed and with the full k-points, this state lies 247 meV per Cr below parallel spins. The list leaves out further states, from −76 up."]}}